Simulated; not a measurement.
{"formula": "Ca2Mn3O8", "space_group": "C2/m", "property": "band gap and magnetic moments under pressure", "method": {"name": "r²SCAN+U (U = 1.7 eV on Mn), from cells of slightly less and more volume with the shape and atoms relaxed, at 0 K", "program": "dft", "known_error": "In our tests of r²SCAN on nine mostly stiff crystals without moments, the gap's dE/d ln V was on average 1.0 eV from the measured one and its dE/dP 7 meV per GPa, though a soft crystal's error per GPa can be many times that, and those tests say nothing of a magnet's slopes."}, "notes": ["The remaining notes are on the crystal's structure and ground state.", "In our tests on oxides, the gap in r²SCAN with a U missed measured ones by 0.5 eV on average, and was about as often too wide as too narrow.", "r²SCAN+U can choose the wrong magnetic order, or give one to a crystal that really has none."], "caution": "The crystal's structure or ground state is in some doubt; see the notes after the results.", "structure": {"cell": {"a": 11.019, "b": 5.841, "c": 4.948, "beta": 109.65}, "sites": [["Ca", "4i", 0.2758, 0, 0.8347], ["Mn", "2a", 0, 0, 0], ["Mn", "4h", 0, 0.2588, 0.5], ["O", "4i", 0.0965, 0, 0.4023], ["O", "4i", 0.3973, 0, 0.5421], ["O", "8j", 0.1004, 0.2223, 0.8912]], "relaxed_in": "r²SCAN+U (U = 1.7 eV on Mn)", "starting_structure": "a measured one from the Crystallography Open Database"}, "values": {"gap_slope_with_pressure_meV_per_GPa": 18.6, "gap_slope_with_log_volume_eV": -2.66, "least_direct_gap_slope_with_log_volume_eV": -2.44, "log_moment_slope_with_log_volume": 0.42, "hydrostatic_bulk_modulus_GPa": 143}, "measured": ["Measured: bulk modulus 136.8 GPa (monoclinic layered, 290 K, high-pressure neutron powder diffraction).", "Measured: bulk modulus 130 GPa (monoclinic layered, 120 K, high-pressure neutron powder diffraction)."], "ground_state": {"method": "r²SCAN+U", "program": "dft", "energy_above_hull_meV_per_atom": 0, "band_gap_eV": 2.04, "magnetic_order": "ferromagnetic", "kind_of_order_is_decided_in_this_method": false}, "notes_on_the_results": {"notes": ["With 2% less and more volume (steps of 0.02 in ln V), and the shape and atoms relaxed, in the same magnetic order, the pressure changes by +2.99 and −2.73 GPa, which is a bulk modulus of 143 GPa. Each 1% of volume changes a by 0.42%, b by 0.32% and c by 0.27%, and the angles too.", "The r²SCAN+U gap changes by +53 meV when squeezed and by −54 meV when stretched, so dE/d ln V is −2.66 eV and dE/dP is 18.6 meV per GPa.", "The least direct gap changes by +49 meV when squeezed and by −49 meV when stretched, so its dE/d ln V is −2.44 eV and its dE/dP is 17.1 meV per GPa.", "The integral of the spin density's size, which is 0.76 μB per atom, changes by −0.80% when squeezed and by +0.87% when stretched, so d ln m/d ln V is 0.42. The net moment doesn't change.", "The remaining notes are on the crystal's structure and ground state.", "The magnetic order is undecided, since the lowest states are too close to rank with confidence.", "The gap depends on the order: in r²SCAN+U and on the same k-points, another state, with opposed spins and no net moment, has a gap that is 0.08 eV wider."]}, "run_times": {"this_property": ["r²SCAN+U relaxation in a fixed cell, 7 runs (13 atoms, 270 k-points, spin-polarised): from 16 s (1 step) to 43 s (4 steps) on 16 vCPUs (AMD EPYC), summing to 3.0 min.", "r²SCAN+U single point with band energies, 3 runs (13 atoms, 270 k-points, bands at 82 k-points, spin-polarised): 16 s each on 16 vCPUs (AMD EPYC), summing to 48 s.", "Together these used 60 vCPU-minutes."]}}